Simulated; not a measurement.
{"formula": "Pa3PuO8", "space_group": "Pm-3m", "property": "optical response and colour of a metal", "method": {"name": "r²SCAN+U (U = 1 eV on Pu)", "program": "dft", "known_error": "In our tests on 21 metals, its reflectance near 633 nm missed the measured one by 4 percentage points in the median, but by 19 to 28 in copper, TiN and AuAl₂, and in an earlier test by 38 in VN."}, "notes": ["The spectrum is that of independent particles, without local fields or spin–orbit coupling. The free electrons' damping isn't calculated, but taken as 0.1 eV. The transitions between bands are smeared by 0.1 eV, and their lifetimes, which would smooth peaks and dips, are left out.", "A reflectance is a flat surface's at normal incidence, and the colour is that of its mirror reflection in daylight. They and ε are means over polarisations. The film is free-standing and has that mean ε, and the sunlight is AM1.5G. The sphere is far smaller than the wavelength, and a value for a range is a mean over photon energy. The dip is the lowest clear local minimum from 390 to 750 nm, and its place is only rough.", "The lowest plasmon is taken as the first energy at which ε₁ rises through zero with an ε₂ under 2, or under 5 if that zero is sharp. The strongest peak of energy loss can lie far higher. Over 8 eV ε₁ often grazes zero, so the plasmon can be many eV wide, and another zero could have counted. Its energy hasn't been tested against measurement.", "The remaining notes are on the crystal's structure and ground state.", "Few compounds of Pa have been made, so a missing competing phase is likelier than usual.", "A partly filled 5f shell has several states in r²SCAN, and a calculation can end in one that is up to 0.1 eV per atom above the lowest, with another gap and another ranking of the magnetic orders.", "The ground state's moments on protactinium and plutonium are the spins alone, without the orbital moments that spin–orbit coupling brings. The real moments on protactinium and plutonium, and their order, may be quite different, or they may vanish.", "r²SCAN+U can choose the wrong magnetic order, or give one to a crystal that really has none."], "caution": "The crystal's structure or ground state is in some doubt; see the notes after the results.", "structure": {"cell": {"a": 5.461}, "sites": [["Pa", "3c", 0, 0.5, 0.5], ["Pu", "1a", 0, 0, 0], ["O", "8g", 0.256, 0.256, 0.256]], "relaxed_in": "r²SCAN+U (U = 1 eV on Pu)", "starting_structure": "a calculated one from the Alexandria database"}, "values": {"unscreened_plasma_energy_of_free_electrons_eV": 1.35, "polarisation_of_plasmon_and_onset": "in the direction in which the crystal conducts best", "lowest_plasmon_eV": 12.54, "interband_onset_eV": null, "reflectance_percent": {"450 nm": 12, "550 nm": 12, "633 nm": 12, "650 nm": 11}, "permittivity_at_633_nm": {"ε1": 3.3, "ε2": 1.7}, "dip_in_reflectance": {"wavelength_nm": 510, "reflectance_percent": 10}, "interband_ε2": {"0.5 eV": 21, "0.75 eV": 10, "1 eV": 3.6, "1.25 eV": 2.6, "1.5 eV": 3.3, "2 eV": 1.7, "3 eV": 0.88, "5 eV": 3.9}, "colour_CIELAB": {"L*": 41, "a*": 3, "b*": 2, "C*": 4}, "sunlight_absorbed_by_an_opaque_piece_percent": 80, "daylight_through_a_10_nm_film_percent": 82, "width_of_hyperbolic_range_eV": null, "absorption_of_a_small_sphere_in_water_um2_per_um3": {"400 to 700 nm": 6.8, "700 to 1350 nm": 13}, "mean_interband_ε2_from_800_to_2500_nm": 6.7}, "ground_state": {"method": "r²SCAN+U", "program": "dft", "energy_above_hull_meV_per_atom": 0, "magnetic_order": "ferromagnetic", "kind_of_order_is_decided_in_this_method": false}, "notes_on_the_results": {"notes": ["The free electrons' plasma energy is 1.35 eV (1.6 at 17° from a, 1.2 at 48° from b and 1.1 at 45° from c). The plasmon is given for light polarised in the direction in which the crystal conducts best. That polarisation's ε₁ first rises through zero at 1.09 eV, but with an ε₂ of 2.7 that is too damped to count as a plasmon. With such a loss a zero counts only if its width is under a fifth of its energy, and this one's width is 0.33 eV. The lowest zero that is sharp, or has little loss, is the plasmon at 12.54 eV.", "Up to 8 eV, the mean ε₂ of the transitions between bands has a local peak of 6.4 at 5.3 eV. For light polarised in the direction in which the crystal conducts best, the ε₂ of the transitions between bands is already over 1 at 0.3 eV, the lowest energy that is looked at, so no onset is given. But it falls under 1 higher up. Counting only energies below 5 eV, it stays there longest from 2.71 eV, and that stretch ends at 4.66 eV. A clear window, in which it stays under 1 just above the plasmon, is looked for only where the plasmon lies under 5 eV.", "Between 0.5 and 5 eV, a small sphere of it in water absorbs with its most prominent peak at 0.99 eV, where its cross-section for each volume is 21 μm² per μm³ and ε is −3.1 + 4.1i for the polarisation that absorbs most. The sphere's plasmon needs ε₁ near −3.5 and a small ε₂.", "From 0.3 eV, the lowest energy that is looked at, to 0.45 eV, ε₁ is negative for one polarisation and positive for another, and that is the widest of several such stretches. But to count as hyperbolic it has to be larger in size than ε₂ in both, and no such range is 0.05 eV wide. Within that stretch it comes nearest at 0.32 eV, where ε is −15 + 33i at 24° from a and 7.0 + 30i at 45° from c.", "These are the figures of the magnetic order that is given, and can change much with that order. The plasma energy and colour can be far off if the moments are false. Correlation, which makes the electrons of a narrow f band heavier, is left out, so the real plasma energies are probably lower. Its magnetic order, with its orbitals, has less symmetry than the structure, and so adds to any difference between polarisations. Domains, or warmth, would average that part out. r²SCAN+U misplaces the f levels of Pa and Pu, so the transitions from or to them are unreliable.", "The order of its spins splits polarisations that the structure makes alike, so its contrast between polarisations and any hyperbolic range may owe something to that order, and aren't given as values.", "The remaining notes are on the crystal's structure and ground state.", "The magnetic order is undecided, since the lowest states are too close to rank with confidence.", "An order of the f orbitals shifts atoms by up to 0.02 Å, which is averaged out in the structure that is given.", "r²SCAN puts the filled 5f levels of protactinium too high and the empty ones too low, which can close a gap, and then makes its magnetic order unreliable. Such salts are usually insulators, so the real crystal may well have a gap.", "Spin–orbit coupling takes the ground state's density of states at the Fermi level from 0.38 to 0.59 per eV per atom. So large a change may come from a sharp peak, and is then unreliable."]}, "run_times": {"this_property": ["r²SCAN+U single point with independent-particle optics (12 atoms, 640 k-points, 99 empty bands, k·p interpolation between the k-points, spin-polarised): 1.8 h on 16 vCPUs (Intel Xeon)."]}}